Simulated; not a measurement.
{"formula": "La2IrSn3", "space_group": "Cm", "property": "Mössbauer parameters", "of": {"nucleus": "119Sn"}, "method": {"name": "r²SCAN", "program": "dft", "known_error": "In our tests its isomer shifts missed 27 measured ones by 0.12 mm/s on average, and its splittings were typically a quarter off, and too large for tin(II)."}, "notes": ["The parameters are for atoms at rest. Velocities are for the γ ray of 23.87 keV. The splitting has the sign of eQVzz, for the excited level's tabulated quadrupole moment Q of −132 mb (Stone, IAEA, INDC(NDS)-0833, 2021). A site's number counts its element's sites in the structure's order.", "The isomer shift is against CaSnO₃ or SnO₂, from the density at the nucleus by a straight line that is fitted to the measured shifts of 27 sites. How well it ranks similar crystals hasn't been tested.", "Spin–orbit coupling is left out, which can move the gradients at and beside Ir and Sn. In our tests it moved some heavy elements' by next to nothing, and Bi's in Bi₂Se₃ by over half."], "values": {"sites": {"Sn1": {"isomer_shift_mm_per_s": 2.11, "quadrupole_splitting_mm_per_s": 0.85, "Vzz_1e21_V_per_m2": -9.64, "asymmetry": 0.65, "Vzz_axis": "at 14° to its shortest bond (to Ir)"}, "Sn2": {"isomer_shift_mm_per_s": 2.0, "quadrupole_splitting_mm_per_s": 0.88, "Vzz_1e21_V_per_m2": -10.3, "asymmetry": 0.45, "Vzz_axis": "along a"}, "Sn3": {"isomer_shift_mm_per_s": 1.93, "quadrupole_splitting_mm_per_s": -2.19, "Vzz_1e21_V_per_m2": 24.0, "asymmetry": 0.8, "Vzz_axis": "at 83° to its shortest bond (to Ir)"}}, "mean_isomer_shift_mm_per_s": 2.01}, "structure": {"cell": {"a": 11.528, "b": 4.764, "c": 7.621, "beta": 130.49}, "sites": [["La", "2a", 0, 0, 0], ["La", "2a", 0.1273, 0, 0.6071], ["Ir", "2a", 0.3771, 0, 0.5806], ["Sn", "2a", 0.3812, 0, 0.222], ["Sn", "2a", 0.6745, 0, 0.9395], ["Sn", "2a", 0.7512, 0, 0.418]], "relaxed_in": "r²SCAN", "starting_structure": "a calculated one from the Alexandria database"}, "ground_state": {"method": "r²SCAN", "program": "dft", "energy_above_hull_meV_per_atom": 80, "magnetic_order": "none"}, "notes_on_the_results": {"notes": ["By Löwdin's projections, Sn1's valence shell holds 1.45 s and 2.74 p electrons, of which the p orbital along the axis of Vzz holds 0.99 electrons, and the two across it 0.87 each on average; Sn2's valence shell holds 1.37 s and 2.77 p electrons, of which the p orbital along the axis of Vzz holds 1.01 electrons, and the two across it 0.88 each on average; Sn3's valence shell holds 1.42 s and 2.73 p electrons, of which the p orbital along the axis of Vzz holds 0.77 electrons, and the two across it 0.98 each on average. These counts move charge from anions to cations, so they compare only between sites with like neighbours, and to about 0.03 electron. In our tests such counts followed large changes of a gradient, but not always those of about 10%. In a few test crystals an s electron was worth about +3.6 mm/s of shift, and a p electron −0.4."]}, "run_times": {"this_property": ["r²SCAN single point with electric field gradients, 2 runs (6 atoms): 19 s (1,176 k-points) and 43 s (2,673 k-points) on 16 vCPUs (AMD EPYC).", "r²SCAN single point (6 atoms, 576 k-points): 51 s on 4 vCPUs (AMD EPYC).", "Together these used 20 vCPU-minutes."]}}